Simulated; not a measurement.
{"formula": "Y2Ag2Te3S", "space_group": "Cm", "property": "relaxed structure and formation energy", "method": {"name": "r²SCAN+rVV10", "program": "dft", "known_error": "On compounds with a large volume per atom in our tests, it missed measured formation enthalpies by 0.06 eV per atom and volumes by 1.7% on average. Its competing phases and elements may have used any of our builds. Put on one zero, their energies agreed within 0.13 meV per atom in nine of ten, but about one magnetic run in fifty ended in another state."}, "notes": ["A learned potential took the relaxation's first steps, and DFT finished it. No distortion of lower symmetry was looked for, except any that an order of spins or orbitals brings, so the crystal may be unstable against one.", "The values with spin–orbit coupling rest on a further run, with no atom moved. All the others leave it out.", "The hull is built from a list of measured and predicted phases of these elements, in the same method. Most of those were relaxed by a learned potential and then loosely by DFT, which in a few left the potential's cell as it was.", "In our tests the cohesive energies of 22 transition metals missed by 0.4 eV per atom on average, and a compound carries its elements' errors in proportion.", "A label such as Y1 counts that element's sites, in the structure's order.", "Our list of phases has no other structure of this formula, so none was compared.", "r²SCAN+rVV10 puts Cu's and Ag's filled d levels too high, so such a compound's gap is typically 0.6 to 1.1 eV too narrow, and can close."], "values": {"formation_energy_eV_per_atom": -1.189, "energy_above_hull_meV_per_atom": 49, "cohesive_energy_eV_per_atom": 4.39, "band_gap_eV": 0.8, "gap_is_direct": true, "least_direct_gap_eV": 0.8, "density_g_per_cm3": 6.17, "volume_Å3_per_atom": 27.2, "magnetic_order": "none", "formation_energy_with_spin_orbit_eV_per_atom": -1.182, "band_gap_with_spin_orbit_eV": 0.75, "least_direct_gap_with_spin_orbit_eV": 0.75, "dimensions_of_bonding": 3, "is_polar": true, "nearest_neighbours_Å": {"Y–S": 2.71, "Ag–Te": 2.81}, "neighbours": {"Ag": "3 Te (1 at 2.81, 1 at 2.83 and 1 at 2.84 Å), 1 S at 2.81 Å and 3 Y (1 at 3.46, 1 at 3.55 and 1 at 3.62 Å) [AgTe₃S, with angles of 97 to 135°]", "Y1": "1 S at 2.72 Å and 5 Te (3 at 3.05 and 2 at 3.09 Å) [YSTe₅ octahedron, angles 84 to 95°]", "Y2": "2 S at 2.71 and 2.78 Å (108° apart), 4 Te (2 at 3.06, 1 at 3.11 and 1 at 3.12 Å) and 2 Ag at 3.46 Å [YS₂Te₄ octahedron, angles 80 to 108°]", "Te1": "2 Ag at 2.84 Å and 3 Y (1 at 3.05, 1 at 3.11 and 1 at 3.12 Å)", "Te2": "2 Ag at 2.81 and 2.83 Å and 3 Y (1 at 3.05, 1 at 3.06 and 1 at 3.09 Å)", "S": "3 Y (1 at 2.71, 1 at 2.72 and 1 at 2.78 Å) and 2 Ag at 2.81 Å"}, "lowest_mixture_of_other_formulas": [{"formula": "Y2Te3", "space_group": "Fddd", "share_of_atoms": 0.417, "formation_energy_eV_per_atom": -1.685, "structure_is_from": "the Materials Project"}, {"formula": "Ag2Te", "space_group": "P2_1/c", "share_of_atoms": 0.375, "formation_energy_eV_per_atom": -0.081, "structure_is_from": "the Materials Project"}, {"formula": "Y2S3", "space_group": "Pnma", "share_of_atoms": 0.208, "formation_energy_eV_per_atom": -2.427, "structure_is_from": "the Materials Project"}], "energy_above_that_mixture_meV_per_atom": 49}, "structure": {"cell": {"a": 9.534, "b": 10.272, "c": 4.444, "beta": 91.06}, "sites": [["Ag", "4b", 0, 0.2463, 0], ["Y", "2a", 0.2503, 0, 0.1701], ["Y", "2a", 0.7044, 0, 0.7439], ["Te", "2a", 0.9336, 0, 0.2515], ["Te", "4b", 0.247, 0.2061, 0.677], ["S", "2a", 0.5349, 0, 0.2274]], "relaxed_in": "r²SCAN+rVV10", "before_relaxation": {"source": "a calculated one from the Open Quantum Materials Database", "space_group": "Cm", "cell": {"a": 9.585, "b": 10.304, "c": 4.526, "beta": 91.04}, "sites": [["Ag", "4b", 0, 0.2459, 0], ["Y", "2a", 0.2581, 0, 0.1707], ["Y", "2a", 0.7115, 0, 0.762], ["Te", "2a", 0.9401, 0, 0.2654], ["Te", "4b", 0.2489, 0.2053, 0.6808], ["S", "2a", 0.5422, 0, 0.2393]]}}, "notes_on_the_results": {"notes": ["Through its 3 Te and 1 S, Ag shares edges with 4 Y, and corners with 4 Ag (Ag–Te/S–Ag 115 to 136°) and 4 Y. Through its 5 Te and 1 S, Y1 shares edges with 4 Ag and 2 Y, and corners with 4 Ag and 8 Y (Y–S/Te–Y 122 to 142°). Through its 4 Te and 2 S, Y2 shares edges with 4 Ag and 2 Y, and corners with 4 Ag and 8 Y (Y–S/Te–Y 122 to 142°).", "The formation energy is relative to fcc Ag, hcp Y (ferromagnetic in r²SCAN+rVV10, unlike the real metal; the moments lower that metal by about 40 meV per Y atom), trigonal Te and orthorhombic S₈.", "The Y₂S₃ in the mixture lies 10 meV per atom below a measured form, which is in space group P2_1/m (COD 4030479).", "No moments survive from a start with parallel spins.", "The band gap is direct, at Γ."]}, "run_times": {"relaxation_and_ground_state": ["The learned potential PET-MAD, first guess at the structure, which DFT may not use (8 atoms): 11 s on 4 vCPUs (AMD EPYC).", "r²SCAN+rVV10 single point, 4 runs (8 atoms): from 9 s (54 k-points) to 21 s (192 k-points) on 4 vCPUs (AMD EPYC), summing to 70 s.", "r²SCAN+rVV10 relaxation (8 atoms, 80 k-points, 6 steps): 13 s on 16 vCPUs (AMD EPYC).", "r²SCAN+rVV10 single point with band energies (8 atoms, 120 k-points, bands at 185 k-points): 18 s on 16 vCPUs (AMD EPYC).", "r²SCAN+rVV10 single point with band energies (8 atoms, 120 k-points, bands at 5 k-points): 16 s on 4 vCPUs (AMD EPYC).", "r²SCAN+rVV10+SOC single point with band energies (8 atoms, 54 k-points, bands at 10 k-points): 13 s on 16 vCPUs (AMD EPYC).", "Together these used 18 vCPU-minutes."]}}